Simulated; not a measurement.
{"formula": "Rb3MgPa3S8", "space_group": "R-3m", "property": "Bader charges", "method": {"name": "r²SCAN+rVV10, with Bader's analysis of the density", "program": "our DFT code", "known_error": "In our tests on over 100 crystals, our DFT code's and VASP's mean charges of an element differed by 0.01 e in the median, and by about 0.3 e at most, in perchlorates, where our DFT code's match a calculation with all the electrons."}, "notes": ["A Bader charge is not an oxidation state: in a salt it's usually smaller, and in an alloy it also counts how the atoms share the space.", "Our own script averages the atoms' charges, and gives any maximum of the density on a bond between two like atoms of a non-metal or metalloid to those atoms.", "Electrons between the atoms, as in an electride, count as an atom's unless the density has a maximum there.", "The values leave out spin–orbit coupling.", "The remaining notes are on the crystal's structure and ground state.", "Few compounds of Pa have been made, so a missing competing phase is likelier than usual.", "A partly filled 5f shell has several states in r²SCAN, and a calculation can end in one that is up to 0.1 eV per atom above the lowest, with another gap and another ranking of the magnetic orders.", "r²SCAN puts the filled 5f levels of protactinium too high and the empty ones too low, which can close a gap, and then makes its magnetic order unreliable.", "r²SCAN+rVV10 can give a metal moments that are too large, or that the real one lacks, and can choose the wrong order."], "caution": "The crystal's structure or ground state is in some doubt; see the notes after the results.", "structure": {"cell": {"a": 7.986, "c": 23.318}, "sites": [["Rb", "9d", 0.5, 0, 0.5], ["Mg", "3a", 0, 0, 0], ["Pa", "9e", 0.5, 0, 0], ["S", "6c", 0, 0, 0.2676], ["S", "18h", 0.1636, 0.8364, 0.0628]], "relaxed_in": "r²SCAN+rVV10", "starting_structure": "a calculated one from the Alexandria database"}, "values": {"mean_charges_e": {"Rb": 0.81, "Mg": 1.71, "Pa": 2.15, "S": -1.33}, "mean_basin_volumes_Å3": {"Rb": 28.0, "Mg": 6.1, "Pa": 20.5, "S": 33.0}}, "ground_state": {"method": "r²SCAN+rVV10", "program": "our DFT code", "energy_above_hull_meV_per_atom": 68, "magnetic_order": "ferromagnetic", "kind_of_order_is_decided_in_this_method": false}, "notes_on_the_results": {"notes": ["The basins leave out 3% of the cell, where the density is under 0.001 electrons per bohr³.", "The remaining notes are on the crystal's structure and ground state.", "The ground state's moments on protactinium are the spins alone, without the orbital moments that spin–orbit coupling brings. The real moments on protactinium, and their order, may be quite different, or they may vanish.", "The magnetic order is undecided, since the lowest states are too close to rank with confidence.", "Spin–orbit coupling takes the ground state's density of states at the Fermi level from 0.50 to 0.63 per eV per atom."]}, "run_times": {"this_property": ["Our DFT code, r²SCAN+rVV10 single point with Bader charges (15 atoms, 256 k-points, spin-polarised): 68 s on 16 vCPUs (Intel Xeon)."]}}